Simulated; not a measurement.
{"material": "amorphous Al₀.₆Zr₀.₄O₁.₇ on Ge", "family": "amorphous insulators on silicon, germanium and other cubic channels", "design": {"channel": "Ge", "host": "Al", "guest": "Zr", "share": 0.4, "nitrogen": 0}, "what": "one periodic stack of amorphous Al₀.₆Zr₀.₄O₁.₇ and Ge(001), with two interfaces", "formula": "Al30Zr20Ge88O101", "method": "A stack is periodic, with two abrupt interfaces on Ge(001), and has no native oxide, interlayer, hydrogen or fixed charge. The insulator has just enough extra anions to take the electrons of the faces' cut bonds. The insulator was melted and quenched between the faces by the learned potential PET-MAD, with every mass set to 25 u, under restraints that keep the channel whole, its back bonds free of anions, the anions apart and the film unpolarised. Then r²SCAN relaxed it for up to about eight steps at one k-point, with the channel's inner planes held, and lined up the two sides by the potentials at their atoms. The insulator's edges are medians over 6 cells of the glass alone, which PET-MAD quenched and r²SCAN relaxed. They are from PBE0 with 1/ε∞ of exact exchange, in one snapshot of PET-MAD's zero-point and 300 K vibrations. The channel's edges are HSE06's at r²SCAN's lattice, with the valence edge raised as spin–orbit coupling raises r²SCAN's. The code is our DFT code, but for the channel's lattice and spin–orbit shift and the glass's ε∞, which are VASP's.", "check_against_measurements": {"summary": "This method failed its check, against internal photoemission from one group on 12 channels and photoemission from seven groups on silicon. Between channels, a change in the insulator's conduction edge over the channel's valence edge was 0.68 eV off (root mean square), where 0.5 was allowed and predicting no change gives 0.70. A change of insulator was 0.69 eV off for electrons, against 0.64, and 0.87 for holes, against 0.92. Without silica, both were about twice as far off as predicting no change. Against internal photoemission, the conduction edges of insulators other than silica lay 0.5 eV too low on silicon, on average, and 0.5 eV too high on germanium. Barriers for holes were 0.7 eV too high on average, and Al₂O₃'s and HfO₂'s on silicon 0.9 to 2.3 eV too high. Nine of the alloy channels weren't compared, SiGe among them. The channel's gap, which the barrier for electrons subtracts, is unchecked, as are the density, the permittivity and the bonds.", "properties": {}}, "caveats": ["The potential feels no long-range field, and it sets where the ions near the interface end up, and so the interface's dipole. Melting eight pairs again in r²SCAN moved their mean barriers by up to 0.7 eV, and the standard errors leave that out.", "A stack has a gap if r²SCAN gives it over 0.3 eV at its one k-point. The others are averaged in, and the mean is unsound if they are the majority.", "By our own rule, a cell is partly crystallised if its cations' strongest Bragg peak is over half a perfect crystal's. Glassy ones have 0.15 to 0.4 of it, and some lie between.", "The hybrid's gaps of these glasses can miss those of real films by about 2 eV either way. Silica's is 9.9 eV against a measured 8.9 (Afanas'ev and Stesmans, 2000)."], "against_photoemission": "This very pair wasn't compared. In the check's Al₂O₃ on Ge, the insulator's conduction edge over the channel's valence edge is 0.58 eV above one group's measured value, and the barrier for holes is 0.48 eV above what follows from that group's gap of the insulator. This design may miss by another amount.", "this_stack": {"electron_barrier_ev": 2.922, "hole_barrier_ev": 3.097, "r2scan_gap_at_one_k_point_ev": 0.516}, "mean_of_all_stacks": {"electron_barrier_ev": 2.967, "hole_barrier_ev": 3.052, "percent_with_a_gap": 90.0}, "partly_crystallised": false, "strongest_bragg_peak_of_the_cations": 0.198, "mean_atom_of_the_channel_faces": {"bonds_to_insulator_anions": 1.938, "bonds_to_insulator_cations": 0.062, "bonds_along_the_face": 0.0, "share_with_under_four_bonds": 0.125}, "largest_force_left_ev_angstrom": 0.22, "quench_ps": 13.8, "structure_from_learned_potential": {"lattice_angstrom": [[11.361, 0.0, 0.0], [0.0, 11.361, 0.0], [0.0, 0.0, 31.152]], "sites_fractional": [["Ge", 0.0708, 0.0166, 0.4715], ["Ge", 0.2513, 0.2607, 0.4677], ["Ge", 0.0277, 0.5175, 0.4445], ["Ge", 0.2358, 0.7256, 0.4512], ["Ge", 0.522, 0.0316, 0.4626], ["Ge", 0.7538, 0.2321, 0.4642], ["Ge", 0.5454, 0.53, 0.4488], ["Ge", 0.7497, 0.7572, 0.4474], ["Ge", 0.1345, 0.3637, 0.4091], ["Ge", 0.37, 0.1287, 0.4171], ["Ge", 0.1264, 0.8782, 0.4112], ["Ge", 0.3846, 0.6245, 0.4083], ["Ge", 0.643, 0.368, 0.4123], ["Ge", 0.8963, 0.1089, 0.4202], ["Ge", 0.6212, 0.8922, 0.4103], ["Ge", 0.8878, 0.6376, 0.4051], ["Ge", 0.9977, 0.2434, 0.3676], ["Ge", 0.2546, 0.0024, 0.3671], ["Ge", 0.0094, 0.7598, 0.362], ["Ge", 0.2555, 0.4974, 0.365], ["Ge", 0.5001, 0.2502, 0.3685], ["Ge", 0.757, 0.0091, 0.3671], ["Ge", 0.5033, 0.7576, 0.3648], ["Ge", 0.7569, 0.5024, 0.3652], ["Ge", 0.125, 0.125, 0.3191], ["Ge", 0.375, 0.375, 0.3191], ["Ge", 0.125, 0.625, 0.3191], ["Ge", 0.375, 0.875, 0.3191], ["Ge", 0.625, 0.125, 0.3191], ["Ge", 0.875, 0.375, 0.3191], ["Ge", 0.625, 0.625, 0.3191], ["Ge", 0.875, 0.875, 0.3191], ["Ge", 0.0, 0.0, 0.2735], ["Ge", 0.25, 0.25, 0.2735], ["Ge", 0.0, 0.5, 0.2735], ["Ge", 0.25, 0.75, 0.2735], ["Ge", 0.5, 0.0, 0.2735], ["Ge", 0.75, 0.25, 0.2735], ["Ge", 0.5, 0.5, 0.2735], ["Ge", 0.75, 0.75, 0.2735], ["Ge", 0.125, 0.375, 0.2279], ["Ge", 0.375, 0.125, 0.2279], ["Ge", 0.125, 0.875, 0.2279], ["Ge", 0.375, 0.625, 0.2279], ["Ge", 0.625, 0.375, 0.2279], ["Ge", 0.875, 0.125, 0.2279], ["Ge", 0.625, 0.875, 0.2279], ["Ge", 0.875, 0.625, 0.2279], ["Ge", 0.0, 0.25, 0.1823], ["Ge", 0.25, 0.0, 0.1823], ["Ge", 0.0, 0.75, 0.1823], ["Ge", 0.25, 0.5, 0.1823], ["Ge", 0.5, 0.25, 0.1823], ["Ge", 0.75, 0.0, 0.1823], ["Ge", 0.5, 0.75, 0.1823], ["Ge", 0.75, 0.5, 0.1823], ["Ge", 0.125, 0.125, 0.1368], ["Ge", 0.375, 0.375, 0.1368], ["Ge", 0.125, 0.625, 0.1368], ["Ge", 0.375, 0.875, 0.1368], ["Ge", 0.625, 0.125, 0.1368], ["Ge", 0.875, 0.375, 0.1368], ["Ge", 0.625, 0.625, 0.1368], ["Ge", 0.875, 0.875, 0.1368], ["Ge", 0.0005, 0.0052, 0.0907], ["Ge", 0.2425, 0.2537, 0.0907], ["Ge", 0.0034, 0.4967, 0.091], ["Ge", 0.2486, 0.7493, 0.093], ["Ge", 0.4964, 0.0042, 0.0897], ["Ge", 0.7461, 0.2553, 0.0876], ["Ge", 0.5097, 0.4959, 0.0894], ["Ge", 0.745, 0.7513, 0.0911], ["Ge", 0.1134, 0.3655, 0.042], ["Ge", 0.363, 0.1295, 0.0449], ["Ge", 0.1233, 0.8713, 0.0485], ["Ge", 0.3813, 0.63, 0.0504], ["Ge", 0.626, 0.376, 0.0345], ["Ge", 0.8825, 0.1382, 0.0441], ["Ge", 0.6275, 0.884, 0.0449], ["Ge", 0.8756, 0.6227, 0.0499], ["Ge", 0.9713, 0.2729, 0.9856], ["Ge", 0.2371, 0.9959, 0.0014], ["Ge", 0.9759, 0.7685, 0.006], ["Ge", 0.2705, 0.484, 0.0106], ["Ge", 0.4634, 0.2492, 0.9872], ["Ge", 0.7763, 0.9971, 0.9992], ["Ge", 0.473, 0.7771, 0.0012], ["Ge", 0.7785, 0.5039, 0.9954], ["O", 0.309, 0.175, 0.6742], ["O", 0.1705, 0.9966, 0.7113], ["Al", 0.9502, 0.5187, 0.5333], ["Al", 0.8047, 0.7103, 0.5436], ["Al", 0.095, 0.8865, 0.6858], ["O", 0.1067, 0.3892, 0.6657], ["O", 0.8341, 0.1581, 0.8028], ["Al", 0.1407, 0.6834, 0.6291], ["O", 0.9641, 0.9977, 0.8858], ["Al", 0.4025, 0.4486, 0.5213], ["Zr", 0.1115, 0.6567, 0.9052], ["O", 0.1517, 0.9863, 0.807], ["O", 0.3622, 0.3664, 0.4779], ["O", 0.6646, 0.6259, 0.4462], ["Al", 0.7381, 0.0111, 0.9156], ["O", 0.879, 0.6834, 0.8882], ["O", 0.3726, 0.3353, 0.7962], ["O", 0.9541, 0.0065, 0.7554], ["O", 0.6456, 0.3424, 0.8427], ["Al", 0.0734, 0.0905, 0.9135], ["O", 0.0072, 0.6117, 0.6442], ["Al", 0.7406, 0.7087, 0.9145], ["Al", 0.998, 0.098, 0.6321], ["Zr", 0.8654, 0.8426, 0.7561], ["O", 0.7411, 0.6073, 0.9569], ["O", 0.1019, 0.5679, 0.7204], ["Al", 0.3492, 0.7306, 0.698], ["O", 0.2457, 0.5682, 0.9651], ["Zr", 0.7769, 0.2361, 0.5809], ["O", 0.8943, 0.8125, 0.5767], ["O", 0.2345, 0.5661, 0.6392], ["O", 0.2197, 0.0406, 0.891], ["O", 0.6644, 0.7043, 0.5713], ["O", 0.5895, 0.1365, 0.7981], ["O", 0.7104, 0.7321, 0.7395], ["O", 0.1465, 0.742, 0.5761], ["O", 0.7862, 0.2687, 0.5192], ["O", 0.0583, 0.1776, 0.8563], ["O", 0.4974, 0.2562, 0.7339], ["O", 0.1281, 0.0448, 0.9667], ["O", 0.7436, 0.9619, 0.7328], ["Al", 0.3249, 0.1586, 0.8891], ["O", 0.1279, 0.4102, 0.8075], ["Al", 0.4922, 0.0612, 0.5654], ["O", 0.421, 0.1381, 0.9372], ["O", 0.2828, 0.3375, 0.6016], ["O", 0.8956, 0.8742, 0.8202], ["Al", 0.2291, 0.3267, 0.7776], ["O", 0.7994, 0.544, 0.5481], ["O", 0.4211, 0.3904, 0.6608], ["Al", 0.2135, 0.4956, 0.6912], ["O", 0.255, 0.3747, 0.7246], ["O", 0.4648, 0.5025, 0.8893], ["Zr", 0.5874, 0.5083, 0.8389], ["O", 0.0446, 0.9216, 0.5148], ["O", 0.5696, 0.5093, 0.7733], ["Zr", 0.3781, 0.4977, 0.6101], ["Zr", 0.4536, 0.7215, 0.8861], ["Al", 0.4399, 0.133, 0.7043], ["O", 0.0383, 0.4662, 0.5729], ["O", 0.4568, 0.655, 0.8248], ["O", 0.6289, 0.0015, 0.9592], ["O", 0.4757, 0.002, 0.5144], ["O", 0.2178, 0.6899, 0.7918], ["Al", 0.9227, 0.8426, 0.8765], ["O", 0.3923, 0.8026, 0.7465], ["O", 0.9832, 0.1537, 0.6856], ["O", 0.1229, 0.1657, 0.6134], ["Al", 0.4812, 0.9914, 0.944], ["O", 0.9584, 0.6716, 0.5214], ["O", 0.206, 0.778, 0.6706], ["Al", 0.0101, 0.4489, 0.6259], ["O", 0.1295, 0.4768, 0.9057], ["O", 0.7472, 0.1708, 0.6711], ["Zr", 0.5417, 0.771, 0.6121], ["Al", 0.8648, 0.9172, 0.615], ["O", 0.879, 0.3967, 0.9737], ["Al", 0.2846, 0.7025, 0.5491], ["Al", 0.4488, 0.2015, 0.7883], ["Zr", 0.0918, 0.5841, 0.7858], ["O", 0.8313, 0.0771, 0.9535], ["O", 0.6811, 0.0825, 0.8699], ["O", 0.8994, 0.4119, 0.8688], ["Al", 0.2282, 0.2135, 0.5738], ["O", 0.0931, 0.8182, 0.8748], ["O", 0.776, 0.8631, 0.9046], ["Zr", 0.7643, 0.3634, 0.675], ["O", 0.8478, 0.5244, 0.6967], ["Al", 0.2057, 0.9173, 0.8544], ["Zr", 0.9738, 0.0526, 0.8202], ["Zr", 0.1501, 0.2302, 0.6898], ["Zr", 0.5733, 0.8573, 0.732], ["O", 0.3714, 0.1459, 0.5832], ["Al", 0.0245, 0.7943, 0.5443], ["O", 0.5326, 0.5261, 0.5057], ["O", 0.1429, 0.6065, 0.467], ["O", 0.8154, 0.3061, 0.7331], ["O", 0.6878, 0.3727, 0.6071], ["O", 0.8695, 0.077, 0.6007], ["Zr", 0.5317, 0.9981, 0.8384], ["O", 0.9214, 0.6461, 0.762], ["O", 0.9584, 0.441, 0.4854], ["O", 0.3089, 0.5486, 0.5468], ["O", 0.1539, 0.1976, 0.7584], ["O", 0.0377, 0.7183, 0.9582], ["O", 0.4988, 0.9123, 0.8959], ["O", 0.5001, 0.7191, 0.9511], ["O", 0.5137, 0.1775, 0.6529], ["Zr", 0.313, 0.4619, 0.9148], ["O", 0.8558, 0.8605, 0.992], ["O", 0.4042, 0.1258, 0.8423], ["O", 0.6322, 0.4639, 0.7004], ["Al", 0.3582, 0.7482, 0.798], ["O", 0.0068, 0.941, 0.6416], ["O", 0.5177, 0.948, 0.6037], ["Zr", 0.633, 0.0483, 0.6449], ["O", 0.3475, 0.5778, 0.7106], ["O", 0.2857, 0.6539, 0.8935], ["O", 0.1992, 0.2191, 0.5186], ["O", 0.6345, 0.13, 0.5811], ["O", 0.8953, 0.339, 0.6284], ["O", 0.3802, 0.914, 0.9796], ["O", 0.0297, 0.2382, 0.9339], ["O", 0.629, 0.6642, 0.879], ["O", 0.3861, 0.7328, 0.5895], ["Zr", 0.4651, 0.4281, 0.7246], ["O", 0.029, 0.5968, 0.8449], ["Zr", 0.0567, 0.3504, 0.8698], ["Al", 0.8792, 0.5583, 0.8533], ["O", 0.7616, 0.5548, 0.8162], ["Al", 0.3919, 0.2491, 0.6306], ["O", 0.7662, 0.8, 0.4997], ["O", 0.9802, 0.7932, 0.7068], ["O", 0.632, 0.1379, 0.4742], ["O", 0.531, 0.0032, 0.6994], ["O", 0.4933, 0.7664, 0.6766], ["Al", 0.9676, 0.6287, 0.7011], ["Al", 0.7002, 0.2028, 0.8299], ["O", 0.5683, 0.8806, 0.7955], ["O", 0.2672, 0.3001, 0.8912], ["O", 0.3642, 0.3754, 0.9761], ["O", 0.3444, 0.8544, 0.8407], ["Al", 0.2162, 0.0504, 0.7604], ["O", 0.5386, 0.5766, 0.6183], ["O", 0.2879, 0.7752, 0.5006], ["Zr", 0.8378, 0.1312, 0.7296], ["Zr", 0.737, 0.5592, 0.7494], ["Zr", 0.6322, 0.5115, 0.5693], ["O", 0.729, 0.8931, 0.6397], ["O", 0.368, 0.0887, 0.7572], ["O", 0.4817, 0.3992, 0.5665]]}, "structure_after_r2scan": {"lattice_angstrom": [[11.361, 0.0, 0.0], [0.0, 11.361, 0.0], [0.0, 0.0, 31.152]], "sites_fractional": [["Ge", 0.0727, 0.0157, 0.4791], ["Ge", 0.2506, 0.2658, 0.4657], ["Ge", 0.0193, 0.5156, 0.445], ["Ge", 0.2245, 0.727, 0.4517], ["Ge", 0.517, 0.0291, 0.4624], ["Ge", 0.7511, 0.2276, 0.4649], ["Ge", 0.5359, 0.5283, 0.4489], ["Ge", 0.7404, 0.7519, 0.4483], ["Ge", 0.1287, 0.3649, 0.4084], ["Ge", 0.368, 0.1292, 0.4163], ["Ge", 0.1165, 0.8846, 0.4115], ["Ge", 0.3758, 0.6251, 0.4082], ["Ge", 0.6396, 0.3671, 0.4125], ["Ge", 0.8968, 0.1037, 0.4186], ["Ge", 0.6193, 0.8918, 0.41], ["Ge", 0.8825, 0.6368, 0.4055], ["Ge", 0.9953, 0.2419, 0.3667], ["Ge", 0.2516, 0.0009, 0.3669], ["Ge", 0.0076, 0.758, 0.3628], ["Ge", 0.2515, 0.4963, 0.3649], ["Ge", 0.4997, 0.249, 0.3684], ["Ge", 0.755, 0.0093, 0.367], ["Ge", 0.5009, 0.7553, 0.3654], ["Ge", 0.7541, 0.5013, 0.3656], ["Ge", 0.125, 0.125, 0.3191], ["Ge", 0.375, 0.375, 0.3191], ["Ge", 0.125, 0.625, 0.3191], ["Ge", 0.375, 0.875, 0.3191], ["Ge", 0.625, 0.125, 0.3191], ["Ge", 0.875, 0.375, 0.3191], ["Ge", 0.625, 0.625, 0.3191], ["Ge", 0.875, 0.875, 0.3191], ["Ge", 0.0, 0.0, 0.2735], ["Ge", 0.25, 0.25, 0.2735], ["Ge", 0.0, 0.5, 0.2735], ["Ge", 0.25, 0.75, 0.2735], ["Ge", 0.5, 0.0, 0.2735], ["Ge", 0.75, 0.25, 0.2735], ["Ge", 0.5, 0.5, 0.2735], ["Ge", 0.75, 0.75, 0.2735], ["Ge", 0.125, 0.375, 0.2279], ["Ge", 0.375, 0.125, 0.2279], ["Ge", 0.125, 0.875, 0.2279], ["Ge", 0.375, 0.625, 0.2279], ["Ge", 0.625, 0.375, 0.2279], ["Ge", 0.875, 0.125, 0.2279], ["Ge", 0.625, 0.875, 0.2279], ["Ge", 0.875, 0.625, 0.2279], ["Ge", 0.0, 0.25, 0.1823], ["Ge", 0.25, 0.0, 0.1823], ["Ge", 0.0, 0.75, 0.1823], ["Ge", 0.25, 0.5, 0.1823], ["Ge", 0.5, 0.25, 0.1823], ["Ge", 0.75, 0.0, 0.1823], ["Ge", 0.5, 0.75, 0.1823], ["Ge", 0.75, 0.5, 0.1823], ["Ge", 0.125, 0.125, 0.1368], ["Ge", 0.375, 0.375, 0.1368], ["Ge", 0.125, 0.625, 0.1368], ["Ge", 0.375, 0.875, 0.1368], ["Ge", 0.625, 0.125, 0.1368], ["Ge", 0.875, 0.375, 0.1368], ["Ge", 0.625, 0.625, 0.1368], ["Ge", 0.875, 0.875, 0.1368], ["Ge", 0.003, 0.0018, 0.0921], ["Ge", 0.2423, 0.2525, 0.0916], ["Ge", 0.9999, 0.4989, 0.092], ["Ge", 0.2526, 0.745, 0.0925], ["Ge", 0.4955, 0.005, 0.0892], ["Ge", 0.7447, 0.253, 0.0882], ["Ge", 0.505, 0.497, 0.0878], ["Ge", 0.7418, 0.7541, 0.0906], ["Ge", 0.1112, 0.3654, 0.0446], ["Ge", 0.3499, 0.119, 0.0449], ["Ge", 0.1147, 0.8576, 0.0502], ["Ge", 0.3784, 0.6289, 0.0443], ["Ge", 0.616, 0.3654, 0.035], ["Ge", 0.8862, 0.1351, 0.0464], ["Ge", 0.6276, 0.8909, 0.042], ["Ge", 0.8666, 0.6184, 0.0498], ["Ge", 0.9682, 0.2742, 0.9905], ["Ge", 0.2177, 0.9851, 0.003], ["Ge", 0.9716, 0.7564, 0.0048], ["Ge", 0.2553, 0.4832, 0.0085], ["Ge", 0.4387, 0.2451, 0.9886], ["Ge", 0.7907, 0.9923, 0.0025], ["Ge", 0.4752, 0.7854, 0.9994], ["Ge", 0.7641, 0.4929, 0.9988], ["O", 0.2874, 0.1697, 0.6757], ["O", 0.1501, 0.9854, 0.7129], ["Al", 0.9319, 0.5113, 0.5336], ["Al", 0.7866, 0.7011, 0.5456], ["Al", 0.0729, 0.879, 0.6868], ["O", 0.085, 0.3889, 0.6668], ["O", 0.8076, 0.1435, 0.8034], ["Al", 0.1205, 0.677, 0.6301], ["O", 0.9435, 0.9747, 0.8885], ["Al", 0.3919, 0.4551, 0.5199], ["Zr", 0.1075, 0.6666, 0.9026], ["O", 0.1283, 0.9896, 0.8084], ["O", 0.3572, 0.3762, 0.4749], ["O", 0.6457, 0.6305, 0.4385], ["Al", 0.6837, 0.0195, 0.9224], ["O", 0.827, 0.6941, 0.894], ["O", 0.3321, 0.3277, 0.8014], ["O", 0.9329, 0.9949, 0.7579], ["O", 0.6317, 0.338, 0.8405], ["Al", 0.0476, 0.0805, 0.9154], ["O", 0.9869, 0.6063, 0.6456], ["Al", 0.6852, 0.7073, 0.9237], ["Al", 0.9853, 0.0899, 0.6312], ["Zr", 0.8397, 0.8356, 0.7574], ["O", 0.7155, 0.5945, 0.9615], ["O", 0.0788, 0.5679, 0.7239], ["Al", 0.3274, 0.7265, 0.6982], ["O", 0.1905, 0.5321, 0.9613], ["Zr", 0.761, 0.229, 0.5826], ["O", 0.8756, 0.8053, 0.5779], ["O", 0.2157, 0.5614, 0.6407], ["O", 0.1964, 0.0447, 0.8921], ["O", 0.6503, 0.6956, 0.5755], ["O", 0.5597, 0.1348, 0.7986], ["O", 0.6855, 0.7267, 0.7394], ["O", 0.1284, 0.7338, 0.5772], ["O", 0.7762, 0.2611, 0.5209], ["O", 0.0177, 0.1697, 0.8603], ["O", 0.4655, 0.2574, 0.7371], ["O", 0.1083, 0.0325, 0.968], ["O", 0.7228, 0.9565, 0.7319], ["Al", 0.2969, 0.1631, 0.8904], ["O", 0.0831, 0.4007, 0.8064], ["Al", 0.4778, 0.0574, 0.5664], ["O", 0.3847, 0.1484, 0.9396], ["O", 0.2645, 0.3311, 0.6031], ["O", 0.8524, 0.8713, 0.8233], ["Al", 0.1947, 0.3245, 0.7783], ["O", 0.7808, 0.5352, 0.5482], ["O", 0.4034, 0.3856, 0.6609], ["Al", 0.1888, 0.4951, 0.6939], ["O", 0.2305, 0.372, 0.7258], ["O", 0.4474, 0.4641, 0.887], ["Zr", 0.5639, 0.5006, 0.8397], ["O", 0.0297, 0.9113, 0.5169], ["O", 0.5454, 0.5075, 0.7738], ["Zr", 0.3553, 0.4894, 0.61], ["Zr", 0.438, 0.7353, 0.8849], ["Al", 0.4169, 0.1297, 0.7073], ["O", 0.0202, 0.4619, 0.5738], ["O", 0.4301, 0.652, 0.8274], ["O", 0.578, 0.0309, 0.9634], ["O", 0.4679, 0.0039, 0.5143], ["O", 0.1962, 0.674, 0.7958], ["Al", 0.8497, 0.8466, 0.8809], ["O", 0.3698, 0.795, 0.7473], ["O", 0.9677, 0.1454, 0.6848], ["O", 0.1063, 0.1601, 0.6108], ["Al", 0.4419, 0.0002, 0.9446], ["O", 0.9396, 0.6645, 0.5222], ["O", 0.1847, 0.7714, 0.6715], ["Al", 0.9891, 0.4452, 0.6266], ["O", 0.1376, 0.4946, 0.8826], ["O", 0.731, 0.1634, 0.671], ["Zr", 0.523, 0.7664, 0.6135], ["Al", 0.8461, 0.9126, 0.6155], ["O", 0.8719, 0.3924, 0.9775], ["Al", 0.2674, 0.7019, 0.5499], ["Al", 0.4166, 0.2019, 0.7912], ["Zr", 0.0603, 0.5781, 0.7906], ["O", 0.8013, 0.0703, 0.9538], ["O", 0.6492, 0.0822, 0.8716], ["O", 0.8931, 0.4324, 0.8768], ["Al", 0.2151, 0.2096, 0.5728], ["O", 0.1193, 0.8172, 0.8762], ["O", 0.715, 0.869, 0.9101], ["Zr", 0.7463, 0.3569, 0.6764], ["O", 0.8278, 0.5174, 0.6981], ["Al", 0.2001, 0.9282, 0.8535], ["Zr", 0.946, 0.0395, 0.8233], ["Zr", 0.1292, 0.2297, 0.69], ["Zr", 0.5503, 0.8519, 0.7336], ["O", 0.3568, 0.142, 0.5842], ["Al", 0.0058, 0.7851, 0.5462], ["O", 0.524, 0.5325, 0.506], ["O", 0.1312, 0.6085, 0.4671], ["O", 0.7967, 0.295, 0.734], ["O", 0.6688, 0.3668, 0.6086], ["O", 0.8558, 0.0711, 0.6002], ["Zr", 0.5037, 0.9969, 0.8373], ["O", 0.8929, 0.6434, 0.762], ["O", 0.9477, 0.4374, 0.4851], ["O", 0.2937, 0.5484, 0.5465], ["O", 0.1269, 0.1935, 0.7571], ["O", 0.0268, 0.7114, 0.9558], ["O", 0.4624, 0.9239, 0.8966], ["O", 0.5282, 0.743, 0.9487], ["O", 0.4945, 0.1746, 0.6565], ["Zr", 0.2935, 0.4561, 0.9122], ["O", 0.8653, 0.86, 0.9883], ["O", 0.3767, 0.1262, 0.8444], ["O", 0.614, 0.4565, 0.7016], ["Al", 0.3328, 0.7404, 0.7982], ["O", 0.9899, 0.9336, 0.6415], ["O", 0.4996, 0.9447, 0.605], ["Zr", 0.6111, 0.0427, 0.6477], ["O", 0.326, 0.5743, 0.7116], ["O", 0.2939, 0.6571, 0.9055], ["O", 0.1988, 0.2256, 0.517], ["O", 0.6175, 0.1262, 0.5836], ["O", 0.8765, 0.3347, 0.6294], ["O", 0.3584, 0.9034, 0.9789], ["O", 0.0137, 0.2324, 0.9377], ["O", 0.5979, 0.6505, 0.8809], ["O", 0.3684, 0.7364, 0.5894], ["Zr", 0.4452, 0.4285, 0.7238], ["O", 0.9886, 0.6329, 0.8452], ["Zr", 0.0377, 0.3449, 0.8745], ["Al", 0.8498, 0.5727, 0.8589], ["O", 0.7401, 0.5528, 0.8186], ["Al", 0.3728, 0.2421, 0.6326], ["O", 0.7407, 0.7861, 0.5017], ["O", 0.9559, 0.7884, 0.7073], ["O", 0.6277, 0.1353, 0.4712], ["O", 0.5071, 0.9995, 0.7019], ["O", 0.4709, 0.7636, 0.6772], ["Al", 0.9453, 0.6244, 0.7026], ["Al", 0.6756, 0.1949, 0.83], ["O", 0.5531, 0.8762, 0.7967], ["O", 0.2255, 0.2958, 0.8939], ["O", 0.3503, 0.3752, 0.9758], ["O", 0.3346, 0.8622, 0.8359], ["Al", 0.1903, 0.0477, 0.7607], ["O", 0.5135, 0.5721, 0.6193], ["O", 0.2735, 0.7757, 0.5016], ["Zr", 0.821, 0.1219, 0.73], ["Zr", 0.716, 0.5548, 0.7514], ["Zr", 0.6146, 0.5059, 0.572], ["O", 0.7105, 0.8911, 0.6402], ["O", 0.3428, 0.0844, 0.7595], ["O", 0.464, 0.3983, 0.5652]]}, "definitions": "The barrier for holes is the channel's valence edge less the insulator's, and that for electrons is the insulator's conduction edge less the channel's. By our own rule, the glass's valence edge passes over one filled level for every 20 anions, which in oxides usually puts it 0.2 to 0.7 eV under the highest, and with nitrogen can put it further. Its conduction edge passes over up to as many empty levels that are spread over fewer than ten atoms.", "run_times": ["r²SCAN and HSE06 on the channel's crystal in our DFT code (8 atoms): 44 s on 16 vCPUs (Intel Xeon).", "melt, quench and vibrations of the glass with PET-MAD, 6 runs (108 atoms): 985 to 3,198 s each on 4 vCPUs (AMD EPYC, Intel Xeon).", "r²SCAN relaxation of the glass in our DFT code, 6 runs (108 atoms): 69 to 282 s each on 16 vCPUs (AMD EPYC, Intel Xeon).", "levels of the glass in our DFT code, once with HSE06 and twice with dielectric-dependent PBE0, 6 runs (108 atoms): 236 to 320 s each on 16 vCPUs (AMD EPYC).", "melt and quench of the insulator on the channel with PET-MAD, 10 runs (239 atoms): 678 to 1,174 s each on 16 vCPUs (AMD EPYC, Intel Xeon).", "r²SCAN relaxation of the stack in our DFT code, 10 runs (239 atoms): 164 to 613 s each on 16 vCPUs (AMD EPYC, Intel Xeon)."]}